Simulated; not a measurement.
{"formula": "Ga2S3", "space_group": "Cmc2_1", "property": "band gap", "method": {"name": "HSE06, without phonons or spin–orbit coupling, but for the values that name the coupling", "program": "dft", "known_error": "In our tests on 150 semiconductors to which it gave 1 to 4 eV, HSE06 missed the measured gap by 0.3 eV on average, and was up to about 1 eV too narrow in ionic ones."}, "notes": ["HSE06's band edges were sought on its k-mesh, at points where the ground state's bands lie at or near their edges, and where its own levels pointed to a narrower gap. So a place that symmetry doesn't fix is usually taken from those bands, and is only rough.", "Coordinates of k are in the reciprocal axes of the conventional cell."], "caution": "The crystal's structure or ground state is in some doubt; see the notes after the results.", "structure": {"cell": {"a": 3.632, "b": 18.583, "c": 5.93}, "sites": [["Ga", "4a", 0, 0.1191, 0], ["Ga", "4a", 0, 0.3314, 0.0551], ["S", "4a", 0, 0.1081, 0.3742], ["S", "4a", 0, 0.2259, 0.8], ["S", "4a", 0, 0.4327, 0.3348]], "relaxed_in": "r²SCAN+rVV10", "starting_structure": "a calculated one from the Alexandria database"}, "values": {"band_gap_eV": 2.66, "gap_type": "indirect", "valence_top_at": "near k = (0.14, 0.42, 0.03)", "conduction_bottom_at": "Γ", "least_direct_gap_eV": 2.73, "least_direct_gap_at": "Γ", "band_gap_with_spin_orbit_eV": 2.66}, "measured": ["Measured on Ga2S3 (Cc): band gap 3.2 eV.", "Measured on Ga2S3 (Cc): band gap 2.8 eV.", "Measured on Ga2S3 (Cc): band gap 3.4 eV.", "Measured on Ga2S3 (α): optical gap 3.42 eV (77 K)."], "ground_state": {"method": "r²SCAN+rVV10", "program": "dft", "energy_above_hull_meV_per_atom": 65, "band_gap_eV": 2.07, "magnetic_order": "none"}, "notes_on_the_results": {"notes": ["At their nearest, the two edges' k-points lie 0.28 Å⁻¹ apart.", "Spin–orbit coupling doesn't change the gap in r²SCAN on this structure, and so is taken not to change HSE06's.", "The remaining notes are on the crystal's structure and ground state.", "The crystal lies 65 meV per atom above another structure of this formula, a measured one (COD 8101056) in space group Cc."]}, "run_times": {"this_property": ["HSE06 single point with band energies (10 atoms, 80 k-points, bands at 3 k-points): 27 s on 16 vCPUs (AMD EPYC).", "r²SCAN single point, 2 runs (10 atoms): 8 s (60 k-points) and 17 s (240 k-points) on 4 vCPUs (AMD EPYC).", "r²SCAN single point with band energies, 2 runs (10 atoms, 60 k-points): 11 s (bands at 21 k-points) and 19 s (bands at 63 k-points) on 4 vCPUs (AMD EPYC).", "r²SCAN+SOC single point with band energies (10 atoms, 60 k-points, with a search for the band edges over many further k-points): 27 s on 16 vCPUs (AMD EPYC).", "Together these used 18 vCPU-minutes.", "Of these, the runs added for a study of the band edges with spin–orbit coupling (methods run: r²SCAN, r²SCAN+SOC) used 11 vCPU-minutes.", "A calculation may also rest on runs that weren't added for it."]}}